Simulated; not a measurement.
{"formula": "Sr2ScRuO6", "space_group": "Fm-3m", "property": "electronic permittivity and Born charges", "method": {"name": "HSE06 perturbation theory, with the ions held, on the structure from r²SCAN, in its magnetic order and averaged over that order's domains", "program": "dft", "known_error": "In our tests of HSE06 on 15 magnetic insulators, beside four in which it gave no value or didn't finish, the electronic permittivity was typically 6% from the measured one, and no crystal's mean error was much over 10%, except in two compounds of Eu, whose values were 20 and 51% too high, but no tested crystal had a moment on a 4d or 5d metal."}, "notes": ["The indices and the reflectance, at normal incidence, hold well below the gap and above the vibrations, and the polarisability is by Clausius and Mossotti's relation.", "Tensors have x along a and y in the plane of a and b, and a Born tensor is that of the atom at its site's listed position, with a row for each direction of the field.", "The remaining notes are on the crystal's structure and ground state.", "r²SCAN can choose the wrong magnetic order, or give one to a crystal that really has none."], "caution": "Some of these results are doubtful; see the notes after them.", "structure": {"cell": {"a": 7.982}, "sites": [["Sr", "8c", 0.25, 0.25, 0.25], ["Sc", "4a", 0, 0, 0], ["Ru", "4b", 0.5, 0.5, 0.5], ["O", "24e", 0.2576, 0, 0]], "relaxed_in": "r²SCAN", "starting_structure": "a calculated one from the Alexandria database"}, "values": {"electronic_permittivity": 5.2, "refractive_index": 2.28, "principal_refractive_indices": [2.28, 2.28, 2.28], "birefringence": 0.0, "reflectance_below_the_gap": 0.152, "electronic_polarisability_Å3_per_formula_unit": 17.7, "electronic_permittivity_tensor": [[5.2, 0, 0], [0, 5.2, 0], [0, 0, 5.2]], "born_charges_e": [{"site": "Sr", "mean": 2.54}, {"site": "Sc", "mean": 5.61}, {"site": "Ru", "mean": 6.32}, {"site": "O", "mean": -2.84, "tensor": [[-4.99, 0, 0], [0, -1.76, 0], [0, 0, -1.76]]}]}, "ground_state": {"method": "r²SCAN", "program": "dft", "energy_above_hull_meV_per_atom": 8, "magnetic_order": "antiferromagnetic"}, "notes_on_the_results": {"notes": ["Where the gap without exact exchange is narrow or closed, as it is here, HSE06's electronic permittivity can be far off.", "The structure's stability wasn't tested in HSE06. In r²SCAN a vibration at Γ is imaginary, at 122i cm⁻¹.", "The remaining notes are on the crystal's structure and ground state.", "The crystal lies 8 meV per atom above another structure of this formula, one from OQMD in space group C2/m.", "Without a U, the gap in r²SCAN of a compound with moments on an open d shell can be several times too narrow.", "The ground state leaves out spin–orbit coupling, which is strong on Ru, and can change or remove the moments, and with them the order and any gap."]}, "run_times": {"this_property": ["HSE06 single point (20 atoms, 36 k-points, spin-polarised): 26 s on 16 vCPUs (Intel Xeon).", "HSE06 DFPT permittivity and Born charges with their ground state (20 atoms, 36 k-points, further k-points of its own for the field's response, spin-polarised): 4.3 min on 32 vCPUs (Intel Xeon).", "Together these used 2.4 vCPU-hours."]}}